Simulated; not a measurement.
{"series": "Core levels of the products of the adsorption of BCl3 on the bare (100) faces of group IV", "what_changes": "the crystal", "about": "These values are gathered from the members' own records, and the series may have further members that aren't given here. A pair of members is compared in the methods that have both. The methods disagree on it if two put it in opposite orders, each by more than any stated margin, and it's otherwise too close to tell if one is within that margin. Signs are counted likewise. A percentage is null where the mean size is within the margin. Agreement between methods doesn't show that they're right.", "quantities": [{"quantity": "B 1s binding energy from the clean face's vacuum level, in eV", "methods_and_checks": ["Plane-wave PAW DFT in VASP 6.6.1, as the difference of total energies with and without a core hole, corrected on a surface for the hole's periodic images. Each functional takes the same structure, which r²SCAN+rVV10 in our DFT code relaxed, mostly from a learned potential's proposal. Each element's binding energies are tied to one measured line, so the functionals' agreement on their size shows little, and it's their changes between members that test them. The runs have a frozen core, and on our test molecules r²SCAN's 2p shifts of Al, Si, P and S were on average 6 to 7% larger than all-electron PySCF's, by up to 0.6 eV, and some metals' were off by as large a share or more. A small shift whose initial- and final-state parts nearly cancel can be off by a larger one. A member with unlike atoms of an element gives the sort that its note names. Unless the quantity names an element, that atom can be of another element from one member to the next, as the one that binds comes first. Outside metals each face has its own zero, its vacuum level, so a change of binding energy between faces includes that of their potentials, and spectra wouldn't show it as it stands. Members can differ in their site and coverage, and their own records have the known errors."], "members": [{"member": "bare diamond(100), with symmetric dimers (2×1)", "note": "1s of B in BCl2, bonded to 2 Cl, and to C of the surface; its own record has a doubt; its sort is unchecked against measurements. Its energy was slow to settle, probably as electrons drifted into a level that the hole pulls down, so every functional's value may include some or all of that transfer.", "r²SCAN": 197.36, "HSE06": 197.53, "PBEsol": 197.49}, {"member": "bare Si(100), with buckled dimers (p(2×2))", "note": "1s of B in BCl2, bonded to 2 Cl, and to Si of the surface; its own record has a doubt; its sort is unchecked against measurements. Its energy was slow to settle, probably as electrons drifted into a level that the hole pulls down, so every functional's value may include some or all of that transfer.", "r²SCAN": 196.08, "HSE06": 196.21, "PBEsol": 196.21}, {"member": "bare Si₀.₅Ge₀.₅(100), with buckled dimers (p(2×2))", "note": "1s of B in BCl2, bonded to 2 Cl, and to Ge of the surface; its own record has a doubt; its sort is unchecked against measurements. Its energy was slow to settle, probably as electrons drifted into a level that the hole pulls down, so every functional's value may include some or all of that transfer.", "r²SCAN": 196.17, "HSE06": 196.26, "PBEsol": 196.28}, {"member": "bare Ge(100), with buckled dimers (p(2×2))", "note": "1s of B in BCl2, bonded to 2 Cl, and to Ge of the surface; its own record has a doubt; its sort is unchecked against measurements. Its energy was slow to settle, probably as electrons drifted into a level that the hole pulls down, so every functional's value may include some or all of that transfer.", "r²SCAN": 195.91, "HSE06": 195.98, "PBEsol": 196.04}], "agreement": {"margin": 0.1, "all methods": {"on_each_member's_sign": {"agree": 4, "disagree": 0}, "on_each_pair's_order": {"agree": 5, "disagree": 0, "too_close_to_tell": 1}}, "HSE06 against r²SCAN": {"on_each_member's_sign": {"agree": 4, "disagree": 0}, "on_each_pair's_order": {"agree": 5, "disagree": 0, "too_close_to_tell": 1}, "mean_difference": 0.115, "mean_absolute_difference_as_percent_of_the_mean_size": 0.1, "mean_absolute_difference_in_changes_between_members_as_percent_of_their_mean_size": 7.7}, "PBEsol against r²SCAN": {"on_each_member's_sign": {"agree": 4, "disagree": 0}, "on_each_pair's_order": {"agree": 5, "disagree": 0, "too_close_to_tell": 1}, "mean_difference": 0.125, "mean_absolute_difference_as_percent_of_the_mean_size": 0.1, "mean_absolute_difference_in_changes_between_members_as_percent_of_their_mean_size": 1.4}}}, {"quantity": "shift from free BCl3's B bonded to 3 Cl, in eV", "methods_and_checks": ["Plane-wave PAW DFT in VASP 6.6.1, as the difference of total energies with and without a core hole, corrected on a surface for the hole's periodic images. Each functional takes the same structure, which r²SCAN+rVV10 in our DFT code relaxed, mostly from a learned potential's proposal. Each element's binding energies are tied to one measured line, so the functionals' agreement on their size shows little, and it's their changes between members that test them. The runs have a frozen core, and on our test molecules r²SCAN's 2p shifts of Al, Si, P and S were on average 6 to 7% larger than all-electron PySCF's, by up to 0.6 eV, and some metals' were off by as large a share or more. A small shift whose initial- and final-state parts nearly cancel can be off by a larger one. A member with unlike atoms of an element gives the sort that its note names. Unless the quantity names an element, that atom can be of another element from one member to the next, as the one that binds comes first. Outside metals each face has its own zero, its vacuum level, so a change of binding energy between faces includes that of their potentials, and spectra wouldn't show it as it stands. Members can differ in their site and coverage, and their own records have the known errors."], "members": [{"member": "bare diamond(100), with symmetric dimers (2×1)", "note": "1s of B in BCl2, bonded to 2 Cl, and to C of the surface; counted from free BCl3's B bonded to 3 Cl; its own record has a doubt; its sort is unchecked against measurements. Its energy was slow to settle, probably as electrons drifted into a level that the hole pulls down, so every functional's value may include some or all of that transfer.", "r²SCAN": -2.63, "HSE06": -2.45, "PBEsol": -2.49}, {"member": "bare Si(100), with buckled dimers (p(2×2))", "note": "1s of B in BCl2, bonded to 2 Cl, and to Si of the surface; counted from free BCl3's B bonded to 3 Cl; its own record has a doubt; its sort is unchecked against measurements. Its energy was slow to settle, probably as electrons drifted into a level that the hole pulls down, so every functional's value may include some or all of that transfer.", "r²SCAN": -3.9, "HSE06": -3.77, "PBEsol": -3.77}, {"member": "bare Si₀.₅Ge₀.₅(100), with buckled dimers (p(2×2))", "note": "1s of B in BCl2, bonded to 2 Cl, and to Ge of the surface; counted from free BCl3's B bonded to 3 Cl; its own record has a doubt; its sort is unchecked against measurements. Its energy was slow to settle, probably as electrons drifted into a level that the hole pulls down, so every functional's value may include some or all of that transfer.", "r²SCAN": -3.81, "HSE06": -3.72, "PBEsol": -3.7}, {"member": "bare Ge(100), with buckled dimers (p(2×2))", "note": "1s of B in BCl2, bonded to 2 Cl, and to Ge of the surface; counted from free BCl3's B bonded to 3 Cl; its own record has a doubt; its sort is unchecked against measurements. Its energy was slow to settle, probably as electrons drifted into a level that the hole pulls down, so every functional's value may include some or all of that transfer.", "r²SCAN": -4.07, "HSE06": -4.0, "PBEsol": -3.94}], "agreement": {"margin": 0.1, "all methods": {"on_each_member's_sign": {"agree": 4, "disagree": 0}, "on_each_pair's_order": {"agree": 5, "disagree": 0, "too_close_to_tell": 1}}, "HSE06 against r²SCAN": {"on_each_member's_sign": {"agree": 4, "disagree": 0}, "on_each_pair's_order": {"agree": 5, "disagree": 0, "too_close_to_tell": 1}, "mean_difference": 0.117, "mean_absolute_difference_as_percent_of_the_mean_size": 3.3, "mean_absolute_difference_in_changes_between_members_as_percent_of_their_mean_size": 8.4}, "PBEsol against r²SCAN": {"on_each_member's_sign": {"agree": 4, "disagree": 0}, "on_each_pair's_order": {"agree": 5, "disagree": 0, "too_close_to_tell": 1}, "mean_difference": 0.127, "mean_absolute_difference_as_percent_of_the_mean_size": 3.5, "mean_absolute_difference_in_changes_between_members_as_percent_of_their_mean_size": 2.0}}}, {"quantity": "Cl 2p3/2 binding energy from the clean face's vacuum level, in eV", "methods_and_checks": ["Plane-wave PAW DFT in VASP 6.6.1, as the difference of total energies with and without a core hole, corrected on a surface for the hole's periodic images. Each functional takes the same structure, which r²SCAN+rVV10 in our DFT code relaxed, mostly from a learned potential's proposal. Each element's binding energies are tied to one measured line, so the functionals' agreement on their size shows little, and it's their changes between members that test them. The runs have a frozen core, and on our test molecules r²SCAN's 2p shifts of Al, Si, P and S were on average 6 to 7% larger than all-electron PySCF's, by up to 0.6 eV, and some metals' were off by as large a share or more. A small shift whose initial- and final-state parts nearly cancel can be off by a larger one. A member with unlike atoms of an element gives the sort that its note names. Unless the quantity names an element, that atom can be of another element from one member to the next, as the one that binds comes first. Outside metals each face has its own zero, its vacuum level, so a change of binding energy between faces includes that of their potentials, and spectra wouldn't show it as it stands. Members can differ in their site and coverage, and their own records have the known errors."], "members": [{"member": "bare diamond(100), with symmetric dimers (2×1)", "note": "2p3/2 of Cl, bonded to C of the surface; its sort is unchecked against measurements", "r²SCAN": 205.14, "HSE06": 205.17, "PBEsol": 205.15}, {"member": "bare Si(100), with buckled dimers (p(2×2))", "note": "2p3/2 of Cl, bonded to Si of the surface; its sort is unchecked against measurements", "r²SCAN": 204.02, "HSE06": 203.96, "PBEsol": 203.96}, {"member": "bare Si₀.₅Ge₀.₅(100), with buckled dimers (p(2×2))", "note": "2p3/2 of Cl, bonded to Si of the surface; its sort is unchecked against measurements", "r²SCAN": 203.89, "HSE06": 203.81, "PBEsol": 203.82}, {"member": "bare Ge(100), with buckled dimers (p(2×2))", "note": "2p3/2 of Cl, bonded to Ge of the surface; its sort is unchecked against measurements", "r²SCAN": 203.08, "HSE06": 203.03, "PBEsol": 203.06}], "agreement": {"margin": 0.1, "all methods": {"on_each_member's_sign": {"agree": 4, "disagree": 0}, "on_each_pair's_order": {"agree": 6, "disagree": 0}}, "HSE06 against r²SCAN": {"on_each_member's_sign": {"agree": 4, "disagree": 0}, "on_each_pair's_order": {"agree": 6, "disagree": 0}, "mean_difference": -0.04, "mean_absolute_difference_as_percent_of_the_mean_size": 0.0, "mean_absolute_difference_in_changes_between_members_as_percent_of_their_mean_size": 5.4}, "PBEsol against r²SCAN": {"on_each_member's_sign": {"agree": 4, "disagree": 0}, "on_each_pair's_order": {"agree": 6, "disagree": 0}, "mean_difference": -0.035, "mean_absolute_difference_as_percent_of_the_mean_size": 0.0, "mean_absolute_difference_in_changes_between_members_as_percent_of_their_mean_size": 4.4}}}, {"quantity": "shift from free BCl3's Cl bonded to B, in eV", "methods_and_checks": ["Plane-wave PAW DFT in VASP 6.6.1, as the difference of total energies with and without a core hole, corrected on a surface for the hole's periodic images. Each functional takes the same structure, which r²SCAN+rVV10 in our DFT code relaxed, mostly from a learned potential's proposal. Each element's binding energies are tied to one measured line, so the functionals' agreement on their size shows little, and it's their changes between members that test them. The runs have a frozen core, and on our test molecules r²SCAN's 2p shifts of Al, Si, P and S were on average 6 to 7% larger than all-electron PySCF's, by up to 0.6 eV, and some metals' were off by as large a share or more. A small shift whose initial- and final-state parts nearly cancel can be off by a larger one. A member with unlike atoms of an element gives the sort that its note names. Unless the quantity names an element, that atom can be of another element from one member to the next, as the one that binds comes first. Outside metals each face has its own zero, its vacuum level, so a change of binding energy between faces includes that of their potentials, and spectra wouldn't show it as it stands. Members can differ in their site and coverage, and their own records have the known errors."], "members": [{"member": "bare diamond(100), with symmetric dimers (2×1)", "note": "2p3/2 of Cl, bonded to C of the surface; counted from free BCl3's Cl bonded to B; its sort is unchecked against measurements", "r²SCAN": -1.74, "HSE06": -1.72, "PBEsol": -1.71}, {"member": "bare Si(100), with buckled dimers (p(2×2))", "note": "2p3/2 of Cl, bonded to Si of the surface; counted from free BCl3's Cl bonded to B; its sort is unchecked against measurements", "r²SCAN": -2.86, "HSE06": -2.93, "PBEsol": -2.91}, {"member": "bare Si₀.₅Ge₀.₅(100), with buckled dimers (p(2×2))", "note": "2p3/2 of Cl, bonded to Si of the surface; counted from free BCl3's Cl bonded to B; its sort is unchecked against measurements", "r²SCAN": -2.99, "HSE06": -3.08, "PBEsol": -3.05}, {"member": "bare Ge(100), with buckled dimers (p(2×2))", "note": "2p3/2 of Cl, bonded to Ge of the surface; counted from free BCl3's Cl bonded to B; its sort is unchecked against measurements", "r²SCAN": -3.79, "HSE06": -3.86, "PBEsol": -3.8}], "agreement": {"margin": 0.1, "all methods": {"on_each_member's_sign": {"agree": 4, "disagree": 0}, "on_each_pair's_order": {"agree": 6, "disagree": 0}}, "HSE06 against r²SCAN": {"on_each_member's_sign": {"agree": 4, "disagree": 0}, "on_each_pair's_order": {"agree": 6, "disagree": 0}, "mean_difference": -0.0525, "mean_absolute_difference_as_percent_of_the_mean_size": 2.2, "mean_absolute_difference_in_changes_between_members_as_percent_of_their_mean_size": 5.3}, "PBEsol against r²SCAN": {"on_each_member's_sign": {"agree": 4, "disagree": 0}, "on_each_pair's_order": {"agree": 6, "disagree": 0}, "mean_difference": -0.0225, "mean_absolute_difference_as_percent_of_the_mean_size": 1.3, "mean_absolute_difference_in_changes_between_members_as_percent_of_their_mean_size": 4.9}}}, {"quantity": "shift from the substrate's own line, of a surface atom that the species has changed, in eV", "methods_and_checks": ["Plane-wave PAW DFT in VASP 6.6.1, as the difference of total energies with and without a core hole, corrected on a surface for the hole's periodic images. Each functional takes the same structure, which r²SCAN+rVV10 in our DFT code relaxed, mostly from a learned potential's proposal. Each element's binding energies are tied to one measured line, so the functionals' agreement on their size shows little, and it's their changes between members that test them. The runs have a frozen core, and on our test molecules r²SCAN's 2p shifts of Al, Si, P and S were on average 6 to 7% larger than all-electron PySCF's, by up to 0.6 eV, and some metals' were off by as large a share or more. A small shift whose initial- and final-state parts nearly cancel can be off by a larger one. A member with unlike atoms of an element gives the sort that its note names. Unless the quantity names an element, that atom can be of another element from one member to the next, as the one that binds comes first. Outside metals each face has its own zero, its vacuum level, so a change of binding energy between faces includes that of their potentials, and spectra wouldn't show it as it stands. Members can differ in their site and coverage, and their own records have the known errors."], "members": [{"member": "bare diamond(100), with symmetric dimers (2×1)", "note": "1s of surface C bonded to 3 C, and to B of the species; its sort is unchecked against measurements", "r²SCAN": -0.44, "HSE06": -0.37, "PBEsol": -0.43}, {"member": "bare Si(100), with buckled dimers (p(2×2))", "note": "2p3/2 of surface Si bonded to 3 Si, and to B of the species; its sort is unchecked against measurements", "r²SCAN": 0.12, "HSE06": 0.15, "PBEsol": 0.1}, {"member": "bare Si₀.₅Ge₀.₅(100), with buckled dimers (p(2×2))", "note": "3d5/2 of surface Ge bonded to 3 Si, and to B of the species; its sort is unchecked against measurements", "r²SCAN": 0.09, "HSE06": 0.12, "PBEsol": 0.08}, {"member": "bare Ge(100), with buckled dimers (p(2×2))", "note": "3d5/2 of surface Ge bonded to 3 Ge, and to B of the species; its sort is unchecked against measurements", "r²SCAN": 0.02, "HSE06": 0.05, "PBEsol": 0.01}], "agreement": {"margin": 0.1, "all methods": {"on_each_member's_sign": {"agree": 1, "disagree": 0, "too_close_to_tell": 3}, "on_each_pair's_order": {"agree": 3, "disagree": 0, "too_close_to_tell": 3}}, "HSE06 against r²SCAN": {"on_each_member's_sign": {"agree": 2, "disagree": 0, "too_close_to_tell": 2}, "on_each_pair's_order": {"agree": 3, "disagree": 0, "too_close_to_tell": 3}, "mean_difference": 0.04, "mean_absolute_difference_as_percent_of_the_mean_size": 23.9, "mean_absolute_difference_in_changes_between_members_as_percent_of_their_mean_size": 6.9}, "PBEsol against r²SCAN": {"on_each_member's_sign": {"agree": 1, "disagree": 0, "too_close_to_tell": 3}, "on_each_pair's_order": {"agree": 3, "disagree": 0, "too_close_to_tell": 3}, "mean_difference": -0.0075, "mean_absolute_difference_as_percent_of_the_mean_size": 7.5, "mean_absolute_difference_in_changes_between_members_as_percent_of_their_mean_size": 5.1}}}]}